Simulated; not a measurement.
{"formula": "CoTi4(PO4)6", "space_group": "R-3", "property": "band gap", "method": {"name": "HSE06, without phonons or spin–orbit coupling", "program": "dft", "known_error": "In our tests on 44 magnetic insulators of 3d metals, HSE06 missed the measured gap, mostly an edge of absorption, by 0.7 eV on average, and was usually too wide."}, "notes": ["Excitations within a partly filled d shell can absorb light far below this gap.", "The remaining notes are on the crystal's structure and ground state.", "r²SCAN+U can choose the wrong magnetic order, or give one to a crystal that really has none."], "caution": "The crystal's structure or ground state is in some doubt; see the notes after the results.", "values": {"band_gap_eV": 4.33, "gap_type": "direct", "valence_top_at": "Γ", "conduction_bottom_at": "Γ", "least_direct_gap_eV": 4.33, "sizes_of_the_largest_moments_within_atomic_spheres_μB": {"Co": 2.7}}, "structure": {"cell": {"a": 8.581, "c": 20.625}, "sites": [["Co", "3a", 0, 0, 0], ["Ti", "6c", 0, 0, 0.1459], ["Ti", "6c", 0, 0, 0.3683], ["P", "18f", 0.0076, 0.292, 0.7462], ["O", "18f", 0.0117, 0.1922, 0.8079], ["O", "18f", 0.0102, 0.1914, 0.6866], ["O", "18f", 0.0219, 0.1965, 0.4187], ["O", "18f", 0.0277, 0.8434, 0.9233]], "relaxed_in": "r²SCAN+U (U = 2.3 eV on Co and 1.4 eV on Ti)", "starting_structure": "a calculated one from the Materials Project"}, "ground_state": {"method": "r²SCAN+U", "program": "dft", "energy_above_hull_meV_per_atom": 0, "band_gap_eV": 3.15, "magnetic_order": "ferromagnetic", "kind_of_order_is_decided_in_this_method": false}, "notes_on_the_results": {"notes": ["Both edges belong to the minority spin.", "The remaining notes are on the crystal's structure and ground state.", "The magnetic order is undecided, since the lowest states are too close to rank with confidence. The spins lie 8.5 Å or more apart and hardly couple, so they would be paramagnetic at all but the lowest temperatures."]}, "run_times": {"this_property": ["HSE06 single point with band energies (35 atoms, 3×3×3 k-mesh, bands at 7 k-points, spin-polarised): 2.5 min on 32 vCPUs (AMD EPYC)."]}}